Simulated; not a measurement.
{"molecule": "HfBr(NMe2)2", "what": "How bromobis(dimethylamido)hafnium ionises, takes up an electron and breaks into ions, in the gas", "formula": "C4H12BrHfN2", "ligands": {"NMe2": "dimethylamido"}, "about": "Each species is calculated as one molecule in vacuum, in its lowest form found. Molecules are chosen to fill series, and some have never been made.", "series": ["The ions of Hf(NMe2)2X, in the gas", "The ions of HfBrX2, in the gas", "The ions of HfBr₃₋ₙ(NMe2)ₙ, in the gas", "The ions of HfBr(NMe2)ₙ, in the gas", "Ions by the loss of X from Hf(NMe2)2X, in the gas", "Ions by the loss of Br from HfBrX2, in the gas", "Ions by the loss of Br from HfBr(NMe2)ₙ, in the gas", "Ions by the loss of NMe2 from Hf(NMe2)2X, in the gas", "Ions by the loss of X from HfBrX2, in the gas", "Ions by the loss of NMe2 from HfBr(NMe2)ₙ, in the gas"], "method": {"program": "PySCF 2.15.1, with density fitting. Our own code converges most of its orbitals, by direct minimisation, moves the atoms, and does some of its sums in a faster order.", "structures": "Relaxed in ωB97X-D3(BJ) and def2-TZVP (def2-SVP on C and H past 12 atoms), with core potentials beyond Kr, and with diffuse s and p functions for an anion. Differences of its forces gave the harmonic vibrations. Hirshfeld's charges and spins rest on spherical, spin-restricted Hartree–Fock atoms in their ground configurations, with fractional fillings.", "search": "A neutral's shapes, conformers and spins were searched with the learned potential OrbMol-v2, and then with DFT. Each ion was relaxed in its likely spins, first in def2-SVP, from the neutral's structure, from forms that the potential proposed and, with up to 8 atoms, from stretched and bent ones. NMe2⁺ also started with a hydrogen moved on to the radical's N, O or S. An ion is given in the lowest form that any start reached, even if its bonds changed. Other isomers weren't searched for, and may lie lower.", "energies": "Differences of single points on those structures, with all electrons and scalar relativity (X2C), in x2c-TZVPPall with diffuse s, p and d functions (on H, x2c-TZVPall with a diffuse s). Each electronic state is the lowest found in ωB97X-D3(BJ), and the other methods start from it. Open shells are unrestricted, and so is a singlet where that was found to lower it. The main method is ωB97M-V, whose VV10 term is added after convergence, and B2GP-PLYP is a double hybrid. Each species has the spin that is lowest in ωB97M-V, unless all three other functionals put another lower. PBE0, and r²SCAN more so, tend to spread a hole or an extra electron too widely, which makes such ions too stable. An anion counts only if it holds its electron, in ωB97M-V and at its own structure, since the energy of one that doesn't depends on the basis.", "shared_terms": "Every method's value includes the same spin–orbit shift, from two-component X2C with Boettger's screening, in a split-valence basis, with 30% exact and 70% non-collinear Slater exchange, whose spin part is scaled where a transition metal's spin would otherwise change. In tests that scaling itself lowered a state by up to 0.14 eV (2% of an ionisation energy), and which states had it isn't recorded. The shift can also miss much of a degenerate level's lowering, which matters most in small radicals of heavy metals. Adiabatic values and thresholds are for 0 K, with the same unscaled zero-point energies. Vertical ones have none. An affinity is positive where the anion lies below the neutral.", "neutrals_whose_search_was_refined_in_PBE0-D3(BJ)_in_dft": ["HfBr(NMe2)2", "Hf(NMe2)2", "NMe2"]}, "checks_against_measurements": ["On 24 measured vertical ionisation energies of transition metals' compounds (d⁰ and d¹⁰ halides and oxides, metallocenes and two carbonyls), ωB97M-V is off by a mean of 0.22 eV (2.3%), which passes the limit of 5% that was set beforehand, as do its trends. It had no case like this one, so this counts as unchecked.", "On 23 measured adiabatic ionisation energies of transition metals' compounds (small oxides, carbonyls, Cp compounds and three monofluorides), ωB97M-V is off by a mean of 0.22 eV (2.9%), which passes the limit of 5% that was set beforehand, as do its trends. It had no case like this one, so this counts as unchecked.", "On 36 measured adiabatic electron affinities of transition metals' compounds (mostly oxides and carbonyls, with only two halides), ωB97M-V is off by a mean of 0.20 eV (9.8%), which passes the limit of 12% that was set beforehand, as do its trends. It had no case like this one, so this counts as unchecked.", "On 14 measured vertical detachment energies (two thirds of them of metal halides' closed-shell anions), ωB97M-V is off by a mean of 0.13 eV (2.7%), but that is too few to judge. It gave no value for 1 more. Its mean signed error is -2.0%, and its largest is 0.22 eV. Its differences between related molecules are 17% off, and 5 of the 5 that are clearly not zero have the right sign. The other methods' mean errors are PBE0-D3(BJ) 11.1% on 14, r²SCAN-D4 15.0% on 14, B2GP-PLYP-D3(BJ) 5.4% on 14, CCSD(T) 1.2% on 14.", "On 16 measured thresholds of dissociative ionisation (of halomethanes, three hydrides and three carbonyls), ωB97M-V is off by a mean of 0.25 eV (2.1%), which passes the limit of 3% that was set beforehand, as do its trends. It had no case like this one, so this counts as unchecked.", "Vertical affinities and the other thresholds have no check of their own."], "check_of_the_search": "120 of these molecules, of up to 25 atoms, were drawn at random and calculated again from other starts, with twice the search. Of 63 main-group ones, 59 kept their ionisation energies and adiabatic affinity within 0.05 eV (about 0.5% of an ionisation energy), and in 1 a value changed by over 0.2 eV or only one search found the ion. Of 57 with a transition metal, 54 kept their ionisation energies and adiabatic affinity within 0.05 eV (about 0.5% of an ionisation energy), and in none a value changed by over 0.2 eV or only one search found the ion.", "check_in_a_second_code": "Psi4 1.11 repeated ωB97M-V's single points for 56 small molecules drawn at random, from its own first guess and with no search for the electronic state. Of 99 adiabatic ionisation energies and affinities, 88 agree within 0.02 eV (about 0.2% of an ionisation energy, or 1% of an affinity), and 9 differ by over 0.1 eV. In 8 of those Psi4's total energies are the higher, as they would be if it stopped in a higher state. The median difference is 0.3 meV. ", "ionisation": {"vertical_ionisation_energy": {"eV": {"ωB97M-V": 6.14, "PBE0-D3(BJ)": 6.14, "r²SCAN-D4": 6.2, "B2GP-PLYP-D3(BJ)": 6.05}, "agreement": "They agree on its sign, and span 0.15 eV (2% of ωB97M-V's).", "of_which_eV": {"spin–orbit": 0.0}}, "adiabatic_ionisation_energy": {"eV": {"ωB97M-V": 5.96, "PBE0-D3(BJ)": 5.95, "r²SCAN-D4": 5.97, "B2GP-PLYP-D3(BJ)": 5.88}, "agreement": "They agree on its sign, and span 0.09 eV (2% of ωB97M-V's).", "of_which_eV": {"zero-point": 0.05, "spin–orbit": -0.03}}, "the_ion's_relaxation_from_the_neutral's_structure_in_ωB97M-V_eV": -0.2, "the_orbital_that_is_emptied_in_ωB97M-V": {"percent_on": {"Hf 5d": 62, "Hf 6s": 32, "beyond the free atoms' filled and partly filled shells": 5}, "rms_radius_Å": 1.7, "without_that_electron_it_is_a": "singlet"}}, "attachment": {"vertical_electron_affinity": {"eV": {"ωB97M-V": 0.36, "PBE0-D3(BJ)": 0.31, "r²SCAN-D4": 0.27, "B2GP-PLYP-D3(BJ)": 0.45}, "agreement": "They agree on its sign, and span 0.18 eV (50% of ωB97M-V's).", "of_which_eV": {"spin–orbit": 0.01}}, "adiabatic_electron_affinity": {"eV": {"ωB97M-V": 0.5, "PBE0-D3(BJ)": 0.39, "r²SCAN-D4": 0.33, "B2GP-PLYP-D3(BJ)": 0.51}, "agreement": "They agree on its sign, and span 0.18 eV (36% of ωB97M-V's).", "of_which_eV": {"zero-point": 0.05, "spin–orbit": 0.0}}, "anion's_vertical_detachment_energy": {"eV": {"ωB97M-V": 0.64, "PBE0-D3(BJ)": 0.55, "r²SCAN-D4": 0.49, "B2GP-PLYP-D3(BJ)": 0.66}, "agreement": "They agree on its sign, and span 0.17 eV (27% of ωB97M-V's).", "of_which_eV": {"spin–orbit": 0.01}}, "the_ion's_relaxation_from_the_neutral's_structure_in_ωB97M-V_eV": -0.09, "the_extra_electron's_orbital_in_the_relaxed_anion_in_ωB97M-V": {"percent_on": {"Hf 5d": 49, "Hf 6s": 40, "beyond the free atoms' filled and partly filled shells": 6}, "rms_radius_Å": 2.3, "without_that_electron_it_is_a": "doublet"}}, "breaking": {"a_threshold_is": "The least energy that an electron has to bring, for two parts at rest in their lowest forms. An ion can appear later than that, since no barrier or rate of breaking is calculated, and attachment happens only at the molecule's resonances, which aren't calculated either. A negative threshold means that the step gives out energy. To break a bond into neutrals or an ion pair, an electron usually has to excite the molecule first, which can take several eV more than the energy given. Only the breaks that are listed were calculated, and another, such as one within a ligand or the loss of H2 or HX, may need less.", "breaks": [{"parts": [{"species": "Hf(NMe2)2", "name": "bis(dimethylamido)hafnium", "spins": {"Hf(NMe2)2": "singlet", "Hf(NMe2)2⁺": "doublet", "Hf(NMe2)2⁻": "doublet"}, "in_ωB97M-V_eV": {"adiabatic ionisation energy": 5.87, "adiabatic electron affinity": -0.09}}, {"species": "Br", "name": "bromine atom", "spins": {"Br": "doublet", "Br⁺": "triplet", "Br⁻": "singlet"}, "in_ωB97M-V_eV": {"adiabatic ionisation energy": 11.71, "adiabatic electron affinity": 3.23}}], "thresholds": [{"bond dissociation energy at 0 K": "HfBr(NMe2)2 → Hf(NMe2)2 + Br", "eV": {"ωB97M-V": 4.39, "PBE0-D3(BJ)": 4.66, "r²SCAN-D4": 4.95, "B2GP-PLYP-D3(BJ)": 4.58}, "agreement": "They agree on its sign, and span 0.56 eV (13% of ωB97M-V's).", "of_which_eV": {"zero-point": -0.03, "spin–orbit": -0.14}}, {"dissociative ionisation": "e⁻ + HfBr(NMe2)2 → Hf(NMe2)2⁺ + Br + 2 e⁻", "eV": {"ωB97M-V": 10.26, "PBE0-D3(BJ)": 10.27, "r²SCAN-D4": 10.39, "B2GP-PLYP-D3(BJ)": 10.3}, "agreement": "They agree on its sign, and span 0.13 eV (1% of ωB97M-V's).", "of_which_eV": {"zero-point": 0.0, "spin–orbit": -0.15}, "dissociation_energy_of_HfBr(NMe2)2⁺_into_these_in_ωB97M-V_eV": 4.31}, {"dissociative ionisation": "e⁻ + HfBr(NMe2)2 → Hf(NMe2)2 + Br⁺ + 2 e⁻", "eV": {"ωB97M-V": 16.1, "PBE0-D3(BJ)": 16.41, "r²SCAN-D4": 16.76, "B2GP-PLYP-D3(BJ)": 16.25}, "agreement": "They agree on its sign, and span 0.66 eV (4% of ωB97M-V's).", "of_which_eV": {"zero-point": -0.03, "spin–orbit": -0.19}, "dissociation_energy_of_HfBr(NMe2)2⁺_into_these_in_ωB97M-V_eV": 10.14}, {"dissociative attachment": "e⁻ + HfBr(NMe2)2 → Hf(NMe2)2⁻ + Br", "eV": {"ωB97M-V": 4.48, "PBE0-D3(BJ)": 4.57, "r²SCAN-D4": 4.7, "B2GP-PLYP-D3(BJ)": 4.64}, "agreement": "They agree on its sign, and span 0.22 eV (5% of ωB97M-V's).", "of_which_eV": {"zero-point": -0.08, "spin–orbit": -0.19}, "dissociation_energy_of_HfBr(NMe2)2⁻_into_these_in_ωB97M-V_eV": 4.98}, {"dissociative attachment": "e⁻ + HfBr(NMe2)2 → Hf(NMe2)2 + Br⁻", "eV": {"ωB97M-V": 1.16, "PBE0-D3(BJ)": 1.39, "r²SCAN-D4": 1.62, "B2GP-PLYP-D3(BJ)": 1.35}, "agreement": "They agree on its sign, and span 0.46 eV (40% of ωB97M-V's).", "of_which_eV": {"zero-point": -0.03, "spin–orbit": 0.02}, "dissociation_energy_of_HfBr(NMe2)2⁻_into_these_in_ωB97M-V_eV": 1.66}, {"ion pair": "e⁻ + HfBr(NMe2)2 → Hf(NMe2)2⁺ + Br⁻ + e⁻", "eV": {"ωB97M-V": 7.03, "PBE0-D3(BJ)": 7.01, "r²SCAN-D4": 7.07, "B2GP-PLYP-D3(BJ)": 7.06}, "agreement": "They agree on its sign, and span 0.06 eV (1% of ωB97M-V's).", "of_which_eV": {"zero-point": 0.0, "spin–orbit": 0.0}}]}, {"parts": [{"species": "HfBr(NMe2)", "name": "bromo(dimethylamido)hafnium", "spins": {"HfBr(NMe2)": "singlet", "HfBr(NMe2)⁺": "doublet", "HfBr(NMe2)⁻": "doublet"}, "in_ωB97M-V_eV": {"adiabatic ionisation energy": 6.62, "adiabatic electron affinity": 0.65}}, {"species": "NMe2", "name": "dimethylaminyl radical", "spins": {"NMe2": "doublet", "NMe2⁺": "singlet", "NMe2⁻": "singlet"}, "in_ωB97M-V_eV": {"adiabatic ionisation energy, to NMe2⁺ (rearranged)": 5.76, "adiabatic electron affinity": 0.47}, "notes": ["NMe2⁺ has 1 stretched or broken C–H bond (1.97 Å) and 1 new N–H contact at a bonding distance (1.02 Å).", "In the search's def2-SVP, the lowest form with the neutral's bonds is a triplet 3.2 eV higher, which may not be a minimum."]}], "thresholds": [{"bond dissociation energy at 0 K": "HfBr(NMe2)2 → HfBr(NMe2) + NMe2", "eV": {"ωB97M-V": 3.82, "PBE0-D3(BJ)": 3.92, "r²SCAN-D4": 3.97, "B2GP-PLYP-D3(BJ)": 3.96}, "agreement": "They agree on its sign, and span 0.15 eV (4% of ωB97M-V's).", "of_which_eV": {"zero-point": -0.1, "spin–orbit": -0.02}}, {"dissociative ionisation": "e⁻ + HfBr(NMe2)2 → HfBr(NMe2)⁺ + NMe2 + 2 e⁻", "eV": {"ωB97M-V": 10.44, "PBE0-D3(BJ)": 10.3, "r²SCAN-D4": 10.29, "B2GP-PLYP-D3(BJ)": 10.4}, "agreement": "They agree on its sign, and span 0.15 eV (1% of ωB97M-V's).", "of_which_eV": {"zero-point": -0.08, "spin–orbit": 0.01}, "dissociation_energy_of_HfBr(NMe2)2⁺_into_these_in_ωB97M-V_eV": 4.49}, {"dissociative ionisation": "e⁻ + HfBr(NMe2)2 → HfBr(NMe2) + NMe2⁺ (rearranged) + 2 e⁻", "eV": {"ωB97M-V": 9.58, "PBE0-D3(BJ)": 9.81, "r²SCAN-D4": 9.96, "B2GP-PLYP-D3(BJ)": 9.69}, "agreement": "They agree on its sign, and span 0.38 eV (4% of ωB97M-V's).", "of_which_eV": {"zero-point": 0.05, "spin–orbit": -0.02}, "dissociation_energy_of_HfBr(NMe2)2⁺_into_these_in_ωB97M-V_eV": 3.62}, {"dissociative attachment": "e⁻ + HfBr(NMe2)2 → HfBr(NMe2)⁻ + NMe2", "eV": {"ωB97M-V": 3.18, "PBE0-D3(BJ)": 3.25, "r²SCAN-D4": 3.31, "B2GP-PLYP-D3(BJ)": 3.31}, "agreement": "They agree on its sign, and span 0.13 eV (4% of ωB97M-V's).", "of_which_eV": {"zero-point": -0.15, "spin–orbit": -0.06}, "dissociation_energy_of_HfBr(NMe2)2⁻_into_these_in_ωB97M-V_eV": 3.67}, {"dissociative attachment": "e⁻ + HfBr(NMe2)2 → HfBr(NMe2) + NMe2⁻", "eV": {"ωB97M-V": 3.36, "PBE0-D3(BJ)": 3.52, "r²SCAN-D4": 3.57, "B2GP-PLYP-D3(BJ)": 3.49}, "agreement": "They agree on its sign, and span 0.21 eV (6% of ωB97M-V's).", "of_which_eV": {"zero-point": -0.18, "spin–orbit": -0.02}, "dissociation_energy_of_HfBr(NMe2)2⁻_into_these_in_ωB97M-V_eV": 3.85}, {"ion pair": "e⁻ + HfBr(NMe2)2 → HfBr(NMe2)⁻ + NMe2⁺ (rearranged) + e⁻", "eV": {"ωB97M-V": 8.94, "PBE0-D3(BJ)": 9.14, "r²SCAN-D4": 9.3, "B2GP-PLYP-D3(BJ)": 9.04}, "agreement": "They agree on its sign, and span 0.36 eV (4% of ωB97M-V's).", "of_which_eV": {"zero-point": 0.0, "spin–orbit": -0.06}}]}], "notes": ["In ωB97M-V the lowest dissociative ionisation here is e⁻ + HfBr(NMe2)2 → HfBr(NMe2) + NMe2⁺ (rearranged) + 2 e⁻, at 9.58 eV. It's the lowest in the other methods too.", "Of the thresholds given, the lowest whose ion keeps its own bonds is e⁻ + HfBr(NMe2)2 → Hf(NMe2)2⁺ + Br + 2 e⁻, at 10.26 eV.", "In ωB97M-V the lowest dissociative attachment here is e⁻ + HfBr(NMe2)2 → Hf(NMe2)2 + Br⁻, at 1.16 eV. It's the lowest in the other methods too."]}, "structures": [{"species": "HfBr(NMe2)2", "spin": "doublet", "⟨S²⟩_in_ωB97M-V": 0.75, "in_ωB97X-D3(BJ)": {"parts": [{"part": "Hf", "count": 1, "Hirshfeld_charge_e": 0.5, "Hirshfeld_spin": 0.93}, {"part": "Br", "count": 1, "distances_Å": {"Hf–Br": 2.534}, "Hirshfeld_charge_e": -0.26, "Hirshfeld_spin": 0.03}, {"part": "NMe2", "count": 2, "distances_Å": {"Hf–N": 2.014}, "Hirshfeld_charge_e": -0.12, "Hirshfeld_spin": 0.02}], "angles_degrees": {"Br–Hf–N": [121], "N–Hf–N": [118]}, "zero_point_energy_eV": 4.473, "atoms_Å": "Hf 0.000 0.000 0.000; Br -1.968 -0.845 1.355; C 0.476 2.385 1.688; N 0.879 1.758 0.437; C 1.853 2.537 -0.300; H 1.334 2.519 2.373; H 0.015 3.376 1.518; H -0.269 1.762 2.214; H 2.106 2.045 -1.252; H 1.464 3.544 -0.542; H 2.790 2.668 0.274; C -0.037 -2.225 -1.958; N 0.736 -1.064 -1.544; C 1.943 -0.878 -2.323; H -0.943 -2.333 -1.334; H -0.371 -2.140 -3.009; H 0.544 -3.160 -1.857; H 1.718 -0.708 -3.393; H 2.514 -0.011 -1.957; H 2.606 -1.761 -2.256"}}, {"species": "HfBr(NMe2)2⁺", "spin": "singlet", "spins_relaxed": ["singlet", "triplet"], "starts_relaxed": {"by the learned potential": 52, "by DFT": 4}, "in_ωB97X-D3(BJ)": {"parts": [{"part": "Hf", "count": 1, "Hirshfeld_charge_e": 0.93}, {"part": "Br", "count": 1, "distances_Å": {"Hf–Br": 2.458}, "Hirshfeld_charge_e": -0.1}, {"part": "NMe2", "count": 1, "distances_Å": {"Hf–N": 1.962}, "Hirshfeld_charge_e": 0.07}, {"part": "NMe2", "count": 1, "distances_Å": {"Hf–N": 1.949}, "Hirshfeld_charge_e": 0.1}], "angles_degrees": {"Br–Hf–N": [111, 113], "N–Hf–N": [111]}, "zero_point_energy_eV": 4.519, "atoms_Å": "Hf 0.000 0.000 0.000; Br -2.310 -0.254 0.799; C 0.171 2.572 1.120; N 0.583 1.871 -0.104; C 1.178 2.749 -1.103; H 1.035 3.054 1.606; H -0.599 3.332 0.912; H -0.268 1.866 1.854; H 1.440 2.181 -2.006; H 0.467 3.542 -1.388; H 2.090 3.227 -0.708; C -0.571 -1.636 -2.673; N 0.238 -0.889 -1.718; C 1.633 -0.682 -2.111; H -1.594 -1.749 -2.288; H -0.614 -1.108 -3.640; H -0.142 -2.638 -2.840; H 1.724 -0.083 -3.032; H 2.189 -0.129 -1.318; H 2.154 -1.644 -2.251"}}, {"species": "HfBr(NMe2)2⁻", "spin": "singlet", "spins_relaxed": ["singlet", "triplet"], "starts_relaxed": {"by the learned potential": 52, "by DFT": 4}, "in_ωB97X-D3(BJ)": {"parts": [{"part": "Hf", "count": 1, "Hirshfeld_charge_e": 0.11}, {"part": "Br", "count": 1, "distances_Å": {"Hf–Br": 2.579}, "Hirshfeld_charge_e": -0.39}, {"part": "NMe2", "count": 2, "distances_Å": {"Hf–N": 2.059}, "Hirshfeld_charge_e": -0.35}], "angles_degrees": {"Br–Hf–N": [122, 132], "N–Hf–N": [105]}, "zero_point_energy_eV": 4.419, "atoms_Å": "Hf 0.000 0.000 0.000; Br -1.868 -0.743 1.617; C 1.008 2.561 1.373; N 0.900 1.848 0.124; C 1.417 2.597 -0.994; H 2.062 2.795 1.636; H 0.449 3.524 1.357; H 0.600 1.953 2.200; H 1.259 2.042 -1.933; H 0.915 3.582 -1.108; H 2.507 2.799 -0.895; C 0.117 -1.634 -2.724; N 0.774 -0.846 -1.715; C 2.196 -0.718 -1.944; H -0.961 -1.712 -2.506; H 0.214 -1.185 -3.737; H 0.528 -2.668 -2.784; H 2.417 -0.184 -2.895; H 2.668 -0.154 -1.121; H 2.707 -1.703 -1.994"}}], "run_times": ["ωB97X-D3(BJ) relaxations of a neutral species, with its vibrations, and its single points in four functionals and with spin–orbit coupling, and its ions at that structure, its Hartree–Fock orbitals and its dipole in small fields, in PySCF (20 atoms): 1,443 s on 16 vCPUs (Intel Xeon).", "search over the ions' shapes, conformers and spins, with the learned potential OrbMol-v2, 4 runs (9 to 20 atoms): 41 to 207 s each on 4 vCPUs (AMD EPYC).", "ωB97X-D3(BJ) relaxations of a cation, with its vibrations, and its single points in four functionals and with spin–orbit coupling, in PySCF (20 atoms): 1,188 s on 16 vCPUs (AMD EPYC).", "ωB97X-D3(BJ) relaxations of an anion, with its vibrations, and its single points in four functionals and with spin–orbit coupling, in PySCF (20 atoms): 2,059 s on 16 vCPUs (AMD EPYC).", "ωB97X-D3(BJ) relaxations of a neutral species, with its vibrations, and its single points in four functionals and with spin–orbit coupling, and its ions at that structure, its Hartree–Fock orbitals and its dipole in small fields, in PySCF, 2 runs (11 to 19 atoms): 1,070 to 2,136 s each on 8 vCPUs (AMD EPYC, Intel Xeon).", "ωB97X-D3(BJ) relaxations of a cation, with its vibrations, and its single points in four functionals and with spin–orbit coupling, in PySCF, 2 runs (11 to 19 atoms): 727 to 1,799 s each on 8 vCPUs (AMD EPYC, Intel Xeon).", "ωB97X-D3(BJ) relaxations of an anion, with its vibrations, and its single points in four functionals and with spin–orbit coupling, in PySCF, 2 runs (11 to 19 atoms): 1,905 to 2,357 s each on 8 vCPUs (AMD EPYC).", "ωB97X-D3(BJ) relaxations of a neutral species, with its vibrations, and its single points in four functionals and with spin–orbit coupling, and its ions at that structure, its Hartree–Fock orbitals and its dipole in small fields, in PySCF, 2 runs (1 to 9 atoms): 18 to 333 s each on 4 vCPUs (AMD EPYC).", "ωB97X-D3(BJ) relaxations of a cation, with its vibrations, and its single points in four functionals and with spin–orbit coupling, in PySCF, 2 runs (1 to 9 atoms): 17 to 185 s each on 4 vCPUs (AMD EPYC, Intel Xeon).", "ωB97X-D3(BJ) relaxations of an anion, with its vibrations, and its single points in four functionals and with spin–orbit coupling, in PySCF, 2 runs (1 to 9 atoms): 22 to 236 s each on 4 vCPUs (AMD EPYC).", "search over shapes, conformers and spins, with the learned potential OrbMol-v2 (11 atoms): 39 s on 4 vCPUs (AMD EPYC)."]}